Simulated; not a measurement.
{"formula": "Ag7TaS6", "space_group": "Pc", "property": "point defect", "of": {"defect": "N on S's site", "site": ["S", "2a", 0.443, 0.4931, 0.6381]}, "method": {"name": "r²SCAN supercell at one k-point, searched from several starting structures in PBEsol, corrected for its size, and set against HSE06's band edges", "program": "VASP 6.6.1, with our DFT code for the band edges and the permittivity, and pydefect 0.10.1 for the correction", "known_error": "Twenty-four acceptors' levels were 0.26 eV from measured ones on average, and mostly too deep; formation energies were 0.5 eV off for Schottky and Frenkel pairs, nearly all in halides, and a like calculation of neutral oxygen vacancies was 0.8 eV off."}, "notes": ["Charges from +3 to −1 were calculated, in a supercell of 56 atoms whose images lie 10.6 Å apart. There, at one mean-value k-point, away from Γ, VASP relaxed 17 defect structures with PBEsol, and then, with r²SCAN, the best at each charge that the defect held. A relaxation stops, often at its first step in the second functional, once it is predicted to gain under 4 meV more in the first or 8 meV in the second, and that gain is counted. One that runs out of steps may have up to 50 meV left. The size correction (after Kumagai and Oba) uses a static permittivity taken as 12.2 to 17.5 by axis. In our DFT code's perturbation theory with r²SCAN a polar vibration is too near zero in frequency to fix the permittivity, and that vibration is taken as real and very soft. Of three sites it is on the one that is lowest at a charge of −1, by 0.02 and 1.78 eV in PBEsol. Its other charges were started only there, and on another site its levels may differ. Of the six sites that S has, only three were calculated.", "Only the nearest neighbours are listed, so longer bonds may be left out.", "The remaining notes are on the crystal's structure and ground state.", "r²SCAN puts Cu's and Ag's filled d levels too high, so such a compound's gap is typically 0.6 to 1.1 eV too narrow, and can close."], "caution": "Some of these results are doubtful; see the notes after them.", "values": {"stable_charges": null, "transition_levels": null, "formation_energy_with_fermi_level_at_valence_band_top_eV": null, "formation_energy_with_fermi_level_in_mid_gap_eV": null}, "structure": {"cell": {"a": 7.75, "b": 7.264, "c": 13.249, "beta": 126.58}, "sites": [["Ag", "2a", 0, 0.0147, 0], ["Ag", "2a", 0.0302, 0.4277, 0.9606], ["Ag", "2a", 0.2802, 0.4695, 0.7588], ["Ag", "2a", 0.4436, 0.1406, 0.9361], ["Ag", "2a", 0.6183, 0.2134, 0.7972], ["Ag", "2a", 0.8293, 0.344, 0.5662], ["Ag", "2a", 0.9599, 0.0347, 0.1987], ["Ta", "2a", 0.5727, 0.2479, 0.2615], ["S", "2a", 0.4624, 0.2341, 0.3892], ["S", "2a", 0.4212, 0.0115, 0.1198], ["S", "2a", 0.443, 0.4931, 0.6381], ["S", "2a", 0.8188, 0.273, 0.0325], ["S", "2a", 0.9391, 0.2471, 0.3629], ["S", "2a", 1.0669, 0.2691, 0.7964]], "relaxed_in": "r²SCAN", "starting_structure": "a measured one from the Crystallography Open Database"}, "ground_state": {"method": "r²SCAN", "program": "our DFT code", "energy_above_hull_meV_per_atom": 8, "magnetic_order": "none"}, "notes_on_the_results": {"notes": ["The band edges are HSE06's, by our DFT code, 1.7 eV apart. Aligned by the mean electrostatic potential, HSE06's valence-band top lies 0.45 eV below r²SCAN's, and its conduction-band bottom 0.15 eV above r²SCAN's, whose gap is 1.10 eV with the supercell's settings. These values leave out spin–orbit coupling, which hardly changes the ground state's gap. Unless it is said below, a deep level stays put while those edges move, so its depth changes by that edge's shift.", "The defect's levels aren't settled, since at a charge of +3 and +1 the whole cell rearranged. Started from the same rearrangement, the perfect supercell gains nothing that matters in PBEsol, so the rearrangement is the defect's own, and reaches too far for this cell.", "The study goes on without counting those runs of the defect, so none of the numbers below is settled. That leaves no calculated state at a charge of +3, though one there may be stable. It may lie far lower, so any formation energy below may be far too high, and any charge beyond those that were calculated is a guess. As the Fermi level rises through the gap, the defect's charge goes from 0 to −1. (0/−1) isn't settled: at a charge of 0, the search for a trapped hole found only one that has at most a quarter of its orbital on any one atom, and whose depth this method can't give. Such a carrier can still be a small polaron that one atom shares with its neighbours. By r²SCAN or r²SCAN+rVV10, with the self-interaction taken out, most that we examined had over two thirds of their orbital on seven atoms. It isn't known whether the defect can turn positive.", "At a charge of −1, it has 1 Ta at 1.82 Å and 3 Ag at 2.27 to 2.35 Å, where S had 1 Ta at 2.29 Å and 3 Ag at 2.57 to 2.67 Å, and lies 0.5 Å off the site.", "Formation energy, not settled: 2.69 eV with the Fermi level in mid-gap (3.47 eV or less at the valence-band top and 1.85 eV at the conduction-band bottom), under the conditions of growth that favour the defect most, with chemical potentials, counted from the elements at 0 K, of −1.03 eV for N and −0.37 eV for S, in equilibrium with elemental Ag, N₂ gas at 1000 K and 1 bar and solid Ag₂S from the Materials Project. These energies put the crystal 8 meV per atom above its competing phases of other formulas, which is within the functional's error, so it is taken as level with them, which narrows the chemical potentials' range or fixes them.", "At a charge of +3 and +1 at least one starting structure didn't settle, or rearranged the whole cell, and is left out.", "These further numbers aren't settled. States at a charge of +3 and +1 aren't counted, since the whole cell rearranged. A state at a charge of 0 isn't counted, since a carrier might trap itself more deeply. If they are counted, then by r²SCAN's own states, at +3, +2, +1, 0 and −1, (+3/0) lies 0.03 eV above the valence-band top, (0/−1) lies 0.10 eV above the valence-band top and the uncounted state at a charge of +1 misses being stable by 0.43 eV. A carrier in a wide orbital is counted from its band edge there, and moves with it from r²SCAN to HSE06. The energy of a hole in a wide orbital depends on the cell. At its one k-point, the perfect crystal's highest filled level lies 0.14 eV below the valence-band top. At a charge of 0 the search for a trapped hole found one that is bound by 0.37 eV, but only 18% of it lies on its leading atom. The distortion that traps the hole costs 0.16 eV, so that its light would peak at 1.16 eV.", "The remaining notes are on the crystal's structure and ground state.", "The crystal's relaxation moved far from the starting structure.", "Learned potentials relaxed some other structures of this formula and put them higher, and DFT didn't calculate them, so one may still be lower."]}, "run_times": {"this_property": ["Our DFT code, r²SCAN single point (28 atoms, 18 k-points): 32 s on 4 vCPUs (AMD EPYC).", "Our DFT code, HSE06 single point with band energies (28 atoms, 24 k-points, bands at 3 k-points): 7.0 min on 32 vCPUs (AMD EPYC).", "Our DFT code, r²SCAN single point with band energies (28 atoms, 32 k-points, bands at 4 k-points): 16 s on 16 vCPUs (AMD EPYC).", "Our DFT code, r²SCAN DFPT Γ-point phonons, permittivity and Born charges with their ground state (28 atoms, 36 k-points, further k-points of its own for the field's response): 8.7 min on 16 vCPUs (AMD EPYC).", "Our DFT code, r²SCAN DFPT Γ-point phonons with their ground state (28 atoms, 150 k-points): 22 min on 16 vCPUs (AMD EPYC).", "pydefect, finite-size charge corrections, 25 runs: 1 to 4 s each on 4 vCPUs (AMD EPYC), summing to 66 s.", "Its runs, timed or not, include those on the perfect crystal, and any on an element, but not those behind its hull of competing phases."]}}